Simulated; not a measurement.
{"formula": "Mn3O(SeO3)3", "space_group": "C2/m", "property": "orbital make-up of the electronic states", "method": {"name": "r²SCAN+U (U = 1.7 eV on Mn), with Löwdin's projections of the states", "program": "our DFT code", "known_error": "In our tests on eleven compounds of Cr to Ni, VASP's U, which acts on other orbitals than our DFT code's, gave the d states 1 to 9 points more of the valence edge, in one made the lowest empty state another band's, and moved the d states' centre up by up to 0.4 eV and the anion's p down by up to 0.6 in the five where those were compared, while another choice of orbitals often changes a share by 10 to 60% of itself."}, "notes": ["Our DFT code projects the states on free atoms' orbitals, made orthogonal by Löwdin's method, and our own script averages over energy, so counts and shares are approximate.", "A shell's centre is the mean energy of the middle 80% of its filled states, over all its element's atoms, and its marks are the means around their 10% and 90% points. Its count includes its share of the bonds, so a formally empty shell has one too.", "What a shell has below the lowest energy that is counted, as in the 2s bands of N, O and F, is left out, so its count can be short.", "Energies are from the Fermi level, and states are counted down to −12 eV. A shell may have gaps between its marks, so its centre is a mean and needn't be a level. Weight in a distant band can pull a mark far out, and the centre too.", "The U lowers the filled states of the shell that it acts on and raises the empty ones, so these figures depend on its size.", "Densities of states are of both spins, and are converged to about 5%, except beside narrow peaks and in dips. Those at the Fermi level are averaged over about 0.1 eV, so beside a steep edge they take in its tail.", "The rest of the states lies in shells that aren't named, such as most elements' outer s, or in no orbital, as between the atoms. Most metals' empty p shells aren't projected on, so their neighbours' counts and shares take in part of that weight.", "These states are calculated without spin–orbit coupling, which would split Se 4p.", "The remaining notes are on the crystal's structure and ground state.", "r²SCAN+U can choose the wrong magnetic order, or give one to a crystal that really has none."], "caution": "The crystal's structure or ground state is in some doubt; see the notes after the results.", "structure": {"cell": {"a": 15.663, "b": 6.687, "c": 9.737, "beta": 118.85}, "sites": [["Mn", "4e", 0.25, 0.25, 0], ["Mn", "4f", 0.25, 0.25, 0.5], ["Mn", "4i", 0.1162, 0, 0.0846], ["Se", "4i", 0.0276, 0, 0.3337], ["Se", "4i", 0.3619, 0, 0.3275], ["Se", "4i", 0.3893, 0, 0.8294], ["O", "4i", 0.0159, 0, 0.1417], ["O", "4i", 0.1926, 0, 0.9861], ["O", "4i", 0.2503, 0, 0.3285], ["O", "4i", 0.285, 0, 0.6546], ["O", "8j", 0.1004, 0.2001, 0.4087], ["O", "8j", 0.1342, 0.3041, 0.0795], ["O", "8j", 0.1501, 0.2992, 0.7867]], "relaxed_in": "r²SCAN+U (U = 1.7 eV on Mn)", "starting_structure": "a calculated one from the Materials Project"}, "values": {"filled_shells": {"Mn 3d": {"electrons_per_atom": 4.9, "centre_eV": -3.86, "lower_mark_eV": -6.7, "upper_mark_eV": -1.4}, "Se 4p": {"electrons_per_atom": 2.0, "centre_eV": -6.1, "lower_mark_eV": -7.7, "upper_mark_eV": -2.6}, "O 2p": {"electrons_per_atom": 4.8, "centre_eV": -4.2, "lower_mark_eV": -7.3, "upper_mark_eV": -2.0}}, "states_at_the_fermi_level_per_eV_per_atom": 0.05, "mean_states_per_eV_per_atom_in_ranges_from_the_fermi_level": {"−1.5 to 0 eV": 0.15, "−0.3 to 0 eV": 0.2, "0 to 0.3 eV": 0.034, "0 to 1.5 eV": 0.072}, "shares_at_the_fermi_level_percent": {"Mn 3d": 50, "O 2p": 36, "Se 4p": 5, "the rest": 9}, "states_at_the_fermi_level_per_eV_per_atom_of_its_element": {"Mn 3d": 0.13, "Se 4p": 0.013, "O 2p": 0.029}}, "ground_state": {"method": "r²SCAN+U", "program": "our DFT code", "energy_above_hull_meV_per_atom": 0, "magnetic_order": "ferrimagnetic", "kind_of_order_is_decided_in_this_method": false}, "notes_on_the_results": {"notes": ["Within 1.5 eV of the Fermi level the density of states, per eV and atom and averaged over about 0.1 eV, is highest (0.38) at −1.15 eV. Unaveraged, it is under 0.002, as in a gap or a very light band, from about −0.88 to −0.32 eV.", "The remaining notes are on the crystal's structure and ground state.", "The magnetic order is undecided, since the lowest states are too close to rank with confidence.", "The gap depends on the order: in r²SCAN+U and on the same k-points, another state, with opposed spins and no net moment, has a gap of 0.25 eV.", "The electrons with a U may settle in several states, and this is the lowest that a search found in this cell.", "The crystal comes out as a metal with its U, which suits insulators: a U favours moments, and an order of charges or orbitals that would open a gap can be missed."]}, "run_times": {"this_property": ["Our DFT code, r²SCAN+U single point with density of states (32 atoms, 7×7×7 k-mesh, 12×12×12 k-mesh for the density of states, spin-polarised): 10 min on 16 vCPUs (AMD EPYC)."]}}